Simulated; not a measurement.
{"formula": "Hf2WCr3", "space_group": "R-3m", "property": "Bader charges", "method": {"name": "r²SCAN, with Bader's analysis of the density", "program": "our DFT code", "known_error": "In our tests on over 100 crystals, our DFT code's and VASP's mean charges of an element differed by 0.01 e in the median, and by about 0.3 e at most, in perchlorates, where our DFT code's match a calculation with all the electrons."}, "notes": ["A Bader charge is not an oxidation state: in a salt it's usually smaller, and in an alloy it also counts how the atoms share the space.", "Our own script averages the atoms' charges, and gives any maximum of the density on a bond between two like atoms of a non-metal or metalloid to those atoms.", "Electrons between the atoms, as in an electride, count as an atom's unless the density has a maximum there.", "The values leave out spin–orbit coupling.", "The remaining notes are on the crystal's structure and ground state.", "r²SCAN puts the magnetic metals Cr, Fe and Co too low in energy beside many of their compounds, so one that has been made can seem unstable, most of all where that element is among its competing phases.", "r²SCAN can give a metal moments that are too large, or that the real one lacks, and can choose the wrong order."], "caution": "The crystal's structure or ground state is in some doubt; see the notes after the results.", "values": {"mean_charges_e": {"Hf": 1.33, "W": -1.48, "Cr": -0.39}, "mean_basin_volumes_Å3": {"Hf": 14.3, "W": 21.8, "Cr": 14.6}}, "structure": {"cell": {"a": 5.092, "c": 12.601}, "sites": [["Hf", "6c", 0, 0, 0.3758], ["W", "3a", 0, 0, 0], ["Cr", "9d", 0.5, 0, 0.5]], "relaxed_in": "r²SCAN", "starting_structure": "a calculated one from the Alexandria database"}, "ground_state": {"method": "r²SCAN", "program": "our DFT code", "energy_above_hull_meV_per_atom": 85, "magnetic_order": "ferrimagnetic"}, "notes_on_the_results": {"notes": ["The remaining notes are on the crystal's structure and ground state.", "In its magnetic order, a distortion strains the crystal by up to 0.3%, which is averaged out in the structure that is given."]}, "run_times": {"this_property": ["Our DFT code, r²SCAN single point with Bader charges (12 atoms, 512 k-points, spin-polarised): 1.7 min on 16 vCPUs (AMD EPYC)."]}}